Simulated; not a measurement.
{"formula": "NpAm2N4", "space_group": "Pbam", "property": "Mössbauer parameters", "of": {"nucleus": "237Np"}, "method": {"name": "r²SCAN", "program": "dft", "known_error": "In our tests its isomer shifts missed 6 measured ones by 6 mm/s on average, of a range of 92."}, "notes": ["The parameters are for atoms at rest. They are calculated with harder PAW data than usual. Velocities are for the γ ray of 59.54 keV. The coupling is eQVzz, for the ground level's tabulated quadrupole moment Q of +3886 mb (Stone, IAEA, INDC(NDS)-0833, 2021).", "The isomer shift is against NpAl₂, from the density at the nucleus by a straight line that is fitted to the measured shifts of 6 sites. So few sites, of which only one is in a metal, make the known error itself unsure. The one of Np(VI) was missed by 16 mm/s when it was left out of the fit. We haven't compared this nucleus's calculated couplings with measured ones.", "Spin–orbit coupling is left out, which can move the gradients at and beside Np and Am. In our tests it moved some heavy elements' by next to nothing, and Bi's in Bi₂Se₃ by over half.", "The gradients are those of the magnetic state, whose order, uneven filling of the orbitals or slight distortion can give a site a gradient or an asymmetry that the structure's symmetry forbids.", "The remaining notes are on the crystal's structure and ground state.", "Nearly all the compounds of Am from which the hull is built are copies of like elements' compounds, so a missing competing phase is likelier than usual.", "r²SCAN can give a metal moments that are too large, or that the real one lacks, and can choose the wrong order."], "caution": "The crystal's structure or ground state is in some doubt; see the notes after the results.", "values": {"sites": {"Np": {"isomer_shift_mm_per_s": -46, "quadrupole_coupling_mm_per_s": null}}}, "structure": {"cell": {"a": 5.874, "b": 9.866, "c": 3.567}, "sites": [["Np", "2a", 0, 0, 0], ["Am", "4h", 0.0625, 0.3227, 0.5], ["N", "4g", 0.1387, 0.8109, 0], ["N", "4h", 0.23, 0.0418, 0.5]], "relaxed_in": "r²SCAN", "starting_structure": "a guess, made by putting other elements into another crystal's structure, with its cell estimated from like compounds, by learned potentials and a fit to DFT's volumes"}, "ground_state": {"method": "r²SCAN", "program": "dft", "energy_above_hull_meV_per_atom": 0, "magnetic_order": "antiferromagnetic", "kind_of_order_is_decided_in_this_method": false}, "notes_on_the_results": {"notes": ["At Np the calculation gives a quadrupole coupling eQVzz of −106.64 mm/s, from Vzz = −54.5 along c and η = 0.64, with Vzz in 10²¹ V/m².", "No quadrupole coupling is given as a value, since the f shell may be partly filled, and this calculation can't be relied on for which of its orbitals are filled.", "No hyperfine field is given, since at Np it usually comes mostly from the 5f electrons' orbital moment, which needs spin–orbit coupling.", "The remaining notes are on the crystal's structure and ground state.", "A partly filled 5f shell has several states in r²SCAN, and a calculation can end in one that is up to 0.1 eV per atom above the lowest, with another gap and another ranking of the magnetic orders. In our tests, r²SCAN's volumes for metals with moments on uranium, plutonium or americium ran from 6% too small to 15% too large. In our tests against measurement, r²SCAN bound trivalent americium too weakly, by about 0.8 eV for each Am atom, and tetravalent by 0.4. So it can make americium divalent where it really isn't.", "The ground state's moments on neptunium and americium are the spins alone, without the orbital moments that spin–orbit coupling brings. The real moments on neptunium and americium, and their order, may be quite different, and in many such metals they vanish.", "The magnetic order is undecided, since the lowest states are too close to rank with confidence.", "DFT can miss strong correlation in the 5f bands of neptunium and americium, so the real states at the Fermi level may be quite different.", "Spin–orbit coupling takes the ground state's density of states at the Fermi level from 0.26 to 1.16 per eV per atom. So large a change may come from a sharp peak, and is then unreliable."]}, "run_times": {"this_property": ["r²SCAN single point with electric field gradients, 2 runs (28 atoms, spin-polarised, 800 eV cutoff): 12 min (120 k-points) and 26 min (240 k-points) on 16 vCPUs (Intel Xeon)."]}}